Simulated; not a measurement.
{"fragment": "cyclo[CCCHCHCHCH]", "formula": "C6H4", "face": "Ti₅Si₃(0001)", "about": "Part of a network of reactions for the thermal atomic layer deposition of Ti5Si3 on itself. The slab was cut from the crystal at rev-vdW-DF2's lattice (a = 7.444, c = 5.105 Å), and is 7.7 Å thick, with its lowest 53% of atoms held and Si and Ti outermost. In rev-vdW-DF2 it had the lowest surface energy of 13 endings of 3 low-index faces that aren't polar, each in its smallest cell, at chemical potentials midway between those of the film's equilibria with its two neighbouring solids. It's a magnet in rev-vdW-DF2, with up to 0.3 μB on an atom, and the learned potentials that proposed its structures take no spin. In rev-vdW-DF2's tests of this slab with Cl, CO and an adatom, a finer k-mesh than the energies' moved an energy of adsorption by up to 0.005 eV (0.2%), and more held layers by 0.08 eV (3.8%), where the percentages are of those energies' mean size. The moments lie in the slab's held underside, and the calculated crystal has none. They vary by a few μB a cell with the method and the k-mesh, at little cost in energy. r²SCAN+rVV10 would make the clean slab a stronger magnet, and 10 meV an atom lower than without spin, but that state isn't used.", "method": "Plane-wave PAW DFT. rev-vdW-DF2 made the structures and vibrations, from starts that learned potentials proposed, and r²SCAN+rVV10, optB88-vdW and RPBE are single points on those structures. optB88-vdW is close kin to rev-vdW-DF2, so their agreement shows little, and RPBE has no dispersion, so it binds large fragments too weakly. A star marks what is adsorbed. Each fragment is alone in its cell on a clean face, where a film that grows is crowded and rough. Energies are electronic, with no zero-point energy unless they say so. The slab is Ti54Si36, with its lowest 48 atoms held, in a cell of 1.44 nm² by 25 Å, with a dipole correction. Its k-mesh is 2×2 shifted for structures and 3×3 shifted for energies, which are extrapolated from a Gaussian smearing of 0.2 eV. Each energy had a search for lower electronic states. rev-vdW-DF2's also tested for a magnet, and the other methods have spin only where it found one. Free molecules and solids were relaxed in rev-vdW-DF2 too, in cells and meshes of their own, and each method has one cutoff for them and the slab. Atoms count as bonded within 1.22 times the sum of their covalent radii plus 0.1 Å, and hollows of different stacking aren't told apart. Wavenumbers are with the slab held still, so by the reduced mass the stretch of a bond to one of its atoms is too low, by up to about half where that atom is much the lighter.", "search": "The learned potential PET-MAD relaxed 112 starts, which were made by docking it at random sites. It then tried 96 changes to the lowest. Another learned potential relaxed 144 more starts. DFT relaxed 5 of the proposed structures.", "known_errors": ["Against 9 binding energies of H, O and small molecules on Ru, Rh and Ir, derived from measurements, the mean absolute error was 0.33 eV (29% of the mean size) in rev-vdW-DF2, 0.49 (43%) in r²SCAN+rVV10, 0.33 (29%) in optB88-vdW and 0.29 (25%) in RPBE. In rev-vdW-DF2, all of them were too strong. RPBE's error is mostly that of NH₃ and two alkanes, which it binds too weakly or not at all. In rev-vdW-DF2, 7 differences between them of over 0.2 eV (0.61 on average) were 25% off, and 100% had the right sign. So rev-vdW-DF2 missed our pass mark (0.2 eV and 25%, with differences under 50% off and 85% right in sign). Trends between faces are barely tested. No measured case had a halogen, a precursor or a large ligand, or was on Mo or a compound.", "A random 75 early fragments were searched again, about three times as hard and from another seed. In rev-vdW-DF2 that found a state over 0.1 eV lower (3% of a mean formation energy) in 6 of them, by at most 0.8 eV. The larger ones among them had had about 50 to 65 starts on PET-MAD, where later ones have 112."], "first_starts_that_became_something_else_on_PET-MAD": {"cyclo[CCCHCCHCH]* + H*": 2, "cyclo[CCCCHCHCH]* + H*": 1}, "formation_energy_eV": {"reaction": "6 CH4(g) → cyclo[CCCHCHCHCH]* + 10 H2(g)", "rev-vdW-DF2": 4.84, "r²SCAN+rVV10": 5.7, "optB88-vdW": 4.82, "RPBE": 6.64, "range": "1.82 eV, 33% of their mean size (0.88 eV without RPBE)", "signs": "agree"}, "in_rev-vdW-DF2": {"bonded": "C to 3 Ti; C to 1 Si and 2 Ti; C to 1 Ti", "bonds_to_the_slab_Å": {"C1–Ti(s)": [2.14, 2.26, 2.26], "C2–Si(s)": [1.98], "C2–Ti(s)": [2.32, 2.32], "C9–Ti(s)": [2.54]}, "own_bonds_Å": {"C1–C2": 1.44, "C2–C3": 1.44, "C3–C5": 1.37, "C5–C7": 1.43, "C1–C9": 1.43, "C7–C9": 1.37}, "bader_charge_e": -1.57, "bader_charges_e": {"C1": -0.69, "C2": -0.86, "C3": -0.01, "C5": -0.01, "C7": 0.01, "C9": -0.08}, "work_function_eV": {"clean": 4.54, "with_it": 4.14}, "d_band_centre_of_the_bonded_atoms_when_clean_eV": 0.95, "moment_of_the_cell_μB": {"clean": 2.07, "with_it": 0.98}, "largest_move_of_a_slab_atom_Å": 0.22, "wavenumbers_cm-1": "66 114 125 233 260 286 398 420 610 626 652 686 779 903 906 947 969 1011 1086 1161 1206 1263 1373 1435 1469 1568 2828 3062 3088 3101", "poses_and_their_eV_above_it_on_the_structures_mesh": [["C to 3 Ti; C to 1 Si and 2 Ti; C to 1 Ti", 0.0], ["C to 1 Si and 2 Ti; C to 3 Ti; C to 1 Ti", 0.0], ["C to 1 Si and 2 Ti; C to 3 Ti; C to 2 Ti; C to 1 Ti (×3)", 0.14]], "structure_Å": "C1 0.00 0.00 1.12; C2 0.00 1.42 1.37; C3 0.01 1.86 2.74; H4 0.01 2.94 2.95; C5 0.01 0.96 3.77; H6 0.01 1.32 4.81; C7 0.00 -0.44 3.52; H8 0.00 -1.15 4.36; C9 0.00 -0.90 2.23; H10 -0.01 -2.00 2.07; Ti(s) 0.00 -1.70 -0.18; Ti(s) -1.64 0.87 -0.18; Ti(s) 1.63 0.87 -0.18; Si(s) 0.00 2.83 -0.02"}, "doubts": ["Some of these results are doubtful; see the notes after them."], "notes_on_the_results": {"doubts": ["It has no spin in r²SCAN+rVV10, which would make the slab a stronger magnet. Its energy includes rev-vdW-DF2's change with spin less the clean slab's, of -0.01 eV.", "It had the program's warning on its electronic state: unconfirmed state."]}, "run_times": ["a search for a fragment's poses with the learned potential PET-MAD (100 atoms): 957 s on 16 vCPUs (AMD EPYC).", "relaxations with a learned potential, and not DFT (100 atoms): 29 s on one shared H100.", "rev-vdW-DF2 relaxation of a slab, 6 runs (90 to 100 atoms): 360 to 1,916 s each on 16 vCPUs (AMD EPYC, Intel Xeon).", "rev-vdW-DF2 single point on a slab, with a search for lower electronic states, 5 runs (90 to 100 atoms): 38 to 9,352 s each on 16 vCPUs (AMD EPYC, Intel Xeon).", "r²SCAN+rVV10 single point on a slab, with a search for lower electronic states, 2 runs (90 to 100 atoms): 175 to 334 s each on 16 vCPUs (AMD EPYC, Intel Xeon).", "optB88-vdW single point on a slab, with a search for lower electronic states, 2 runs (90 to 100 atoms): 889 to 1,465 s each on 16 vCPUs (AMD EPYC).", "RPBE single point on a slab, with a search for lower electronic states, 2 runs (90 to 100 atoms): 1,108 to 1,175 s each on 16 vCPUs (AMD EPYC, Intel Xeon).", "rev-vdW-DF2 force constants of an adsorbate by finite differences in the DFT code, 2 runs (100 atoms): 1,999 to 2,266 s each on 16 vCPUs (Intel Xeon)."]}